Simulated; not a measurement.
{"formula": "Ta2NbRh3", "space_group": "Pmma", "property": "relaxed structure and formation energy", "method": {"name": "r²SCAN", "program": "dft", "known_error": "On alloys and other crystals with few anions or none in our tests, it missed measured formation enthalpies by 0.05 eV per atom and volumes by 1.5% on average. Its competing phases and elements may have used any of our builds. Put on one zero, their energies agreed within 0.13 meV per atom in nine of ten, but about one magnetic run in fifty ended in another state."}, "notes": ["A learned potential took the relaxation's first steps, and DFT finished it. No distortion of lower symmetry was looked for, except any that an order of spins or orbitals brings, so the crystal may be unstable against one.", "The values with spin–orbit coupling rest on a further run, with no atom moved. All the others leave it out.", "The hull is built from a list of measured and predicted phases of these elements, in the same method. Most of those were relaxed by a learned potential and then loosely by DFT, which in a few left the potential's cell as it was.", "In our tests the cohesive energies of 22 transition metals missed by 0.4 eV per atom on average, and a compound carries its elements' errors in proportion.", "The states at the Fermi level are averaged over about 0.1 eV.", "A label such as Rh1 counts that element's sites, in the structure's order.", "The formation energy is relative to bcc Ta, bcc Nb and fcc Rh.", "Our list of phases has no other structure of this formula, so none was compared."], "values": {"formation_energy_eV_per_atom": -0.478, "energy_above_hull_meV_per_atom": 37, "cohesive_energy_eV_per_atom": 6.92, "band_gap_eV": 0.0, "states_at_fermi_level_per_eV_per_atom": 0.77, "unenhanced_sommerfeld_coefficient_mJ_per_K2_per_mol_of_atoms": 1.8, "density_g_per_cm3": 13.51, "volume_Å3_per_atom": 15.64, "magnetic_order": "none", "formation_energy_with_spin_orbit_eV_per_atom": -0.48, "band_gap_with_spin_orbit_eV": 0.0, "states_at_fermi_level_with_spin_orbit_per_eV_per_atom": 0.77, "dimensions_of_bonding": 3, "is_polar": false, "nearest_neighbours_Å": {"Nb–Rh": 2.73, "Ta–Rh": 2.73}, "neighbours": {"Ta": "8 Rh at 2.73 to 2.81 Å, 3 Ta (2 at 2.85 and 1 at 2.93 Å) and 1 Nb at 2.89 Å [cuboctahedron]", "Nb": "8 Rh (2 at 2.73, 4 at 2.78 and 2 at 2.86 Å), 2 Nb at 2.85 Å and 2 Ta at 2.89 Å [anticuboctahedron]", "Rh1": "4 Ta at 2.73 Å, 4 Nb (2 at 2.73 and 2 at 2.86 Å) and 4 Rh (2 at 2.85 and 2 at 2.90 Å) [anticuboctahedron]", "Rh2": "6 Ta (2 at 2.78, 2 at 2.79 and 2 at 2.81 Å), 2 Nb at 2.78 Å and 4 Rh (1 at 2.82, 2 at 2.85 and 1 at 2.90 Å) [cuboctahedron]"}, "lowest_mixture_of_other_formulas": [{"formula": "TaRh2", "space_group": "I4_1/amd", "share_of_atoms": 0.6, "formation_energy_eV_per_atom": -0.633, "structure_is_from": "our own calculations"}, {"formula": "Ta3Nb3Rh2", "space_group": "Pmm2", "share_of_atoms": 0.333, "formation_energy_eV_per_atom": -0.342, "structure_is_from": "OQMD"}, {"formula": "TaNb5Rh2", "space_group": "P-4m2", "share_of_atoms": 0.067, "formation_energy_eV_per_atom": -0.324, "structure_is_from": "OQMD"}], "energy_above_that_mixture_meV_per_atom": 37}, "structure": {"cell": {"a": 13.697, "b": 2.846, "c": 4.815}, "sites": [["Ta", "4i", 0.0864, 0, 0.1789], ["Nb", "2e", 0.25, 0, 0.5589], ["Rh", "2f", 0.25, 0.5, 0.0438], ["Rh", "4j", 0.0807, 0.5, 0.6814]], "relaxed_in": "r²SCAN", "before_relaxation": {"source": "a calculated one, made by putting other elements into a structure from the Materials Project or the Crystallography Open Database and relaxing it with the learned potential PET-OMat", "space_group": "Pmma", "cell": {"a": 13.773, "b": 2.866, "c": 4.852}, "sites": [["Ta", "4i", 0.0853, 0, 0.177], ["Nb", "2e", 0.25, 0, 0.5573], ["Rh", "2f", 0.25, 0.5, 0.0448], ["Rh", "4j", 0.081, 0.5, 0.6786]]}}, "notes_on_the_results": {"notes": ["No lower state came from starting with parallel or opposed spins."]}, "run_times": {"relaxation_and_ground_state": ["The learned potential PET-MAD, first guess at the structure, which DFT may not use (12 atoms): 10 s on 4 vCPUs (AMD EPYC).", "r²SCAN single point, 13 runs: from 8 s (12 atoms, 180 k-points, light settings) to 4.6 min (24 atoms, 96 k-points, spin-polarised, light settings) on 4 vCPUs, summing to 12 min.", "r²SCAN relaxation (12 atoms, 200 k-points, 5 steps): 37 s on 4 vCPUs (Intel Xeon Platinum 8488C).", "r²SCAN single point with band energies (12 atoms, 224 k-points, bands at 234 k-points): 3 s on one H100 GPU.", "r²SCAN single point with density of states (12 atoms, 120 k-points, 960-point k-mesh for the density of states): 24 s on 4 vCPUs (Intel Xeon 6975P-C).", "r²SCAN+SOC single point with density of states (12 atoms, 120 k-points, 960-point k-mesh for the density of states): 4 s on one H100 GPU.", "Together these used 54 vCPU-minutes and 7 s of an H100."]}}